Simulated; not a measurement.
{"formula": "La5PdTe2", "space_group": "Pbam", "property": "orbital make-up of the electronic states", "method": {"name": "r²SCAN+rVV10, with Löwdin's projections of the states", "program": "our DFT code", "known_error": "In our tests on 61 crystals, our DFT code and VASP agreed within 0.05 eV on a centre and 1 point on a share nine times in ten, but another choice of orbitals often changes a share by 10 to 60% of itself, and typically moves a centre by 0.1 eV, or by 0.3 for an early metal's d and 0.7 for a metal's p."}, "notes": ["Our DFT code projects the states on free atoms' orbitals, made orthogonal by Löwdin's method, and our own script averages over energy, so counts and shares are approximate.", "A shell's centre is the mean energy of the middle 80% of its filled states, over all its element's atoms, and its marks are the means around their 10% and 90% points. Its count includes its share of the bonds, so a formally empty shell has one too.", "Energies are from the Fermi level, and states are counted down to −12 eV, or −17 for La 5d, Te 5s and Te 5p. A shell may have gaps between its marks, so its centre is a mean and needn't be a level. Weight in a distant band can pull a mark far out, and the centre too.", "Densities of states are of both spins, and are converged to about 5%, except beside narrow peaks and in dips. Those at the Fermi level are averaged over about 0.1 eV, so beside a steep edge they take in its tail.", "The rest of the states lies in shells that aren't named, such as most elements' outer s, or in no orbital, as between the atoms. Most metals' empty p shells aren't projected on, so their neighbours' counts and shares take in part of that weight.", "The d shell of La is wide enough to take in part of the neighbours' states, so its weight in the filled states and at the Fermi level can be too high.", "The f shell of La is empty in the free atom, so its count is mixed in from other states, and its weight in the filled states and at the Fermi level depends much on the projection.", "These states are calculated without spin–orbit coupling, which would split Te 5p."], "caution": "The crystal's structure or ground state is in some doubt; see the notes after the results.", "structure": {"cell": {"a": 8.333, "b": 12.893, "c": 4.634}, "sites": [["La", "2a", 0, 0, 0], ["La", "4g", 0.1332, 0.2951, 0], ["La", "4h", 0.204, 0.5631, 0.5], ["Pd", "2c", 0, 0.5, 0], ["Te", "4h", 0.0856, 0.8244, 0.5]], "relaxed_in": "r²SCAN+rVV10", "starting_structure": "a calculated one from the Alexandria database"}, "values": {"filled_shells": {"La 5d": {"electrons_per_atom": 2.3, "centre_eV": -1.81, "lower_mark_eV": -5.2, "upper_mark_eV": -0.2}, "La 4f": {"electrons_per_atom": 0.1, "centre_eV": -1.71, "lower_mark_eV": -4.1, "upper_mark_eV": -0.1}, "Pd 4d": {"electrons_per_atom": 9.1, "centre_eV": -3.75, "lower_mark_eV": -4.0, "upper_mark_eV": -3.5}, "Te 5s": {"electrons_per_atom": 1.6, "centre_eV": -12.27, "lower_mark_eV": -12.5, "upper_mark_eV": -12.1}, "Te 5p": {"electrons_per_atom": 4.3, "centre_eV": -4.12, "lower_mark_eV": -4.8, "upper_mark_eV": -3.4}}, "states_at_the_fermi_level_per_eV_per_atom": 1.2, "mean_states_per_eV_per_atom_in_ranges_from_the_fermi_level": {"−1.5 to 0 eV": 0.72, "−0.3 to 0 eV": 0.95, "0 to 0.3 eV": 1.26, "0 to 1.5 eV": 1.32}, "shares_at_the_fermi_level_percent": {"La 5d": 76, "La 4f": 8, "Pd 4d": 4, "Te 5p": 2, "the rest": 11}, "states_at_the_fermi_level_per_eV_per_atom_of_its_element": {"La 5d": 1.45, "La 4f": 0.16, "Pd 4d": 0.35, "Te 5s": 0.01, "Te 5p": 0.081}}, "ground_state": {"method": "r²SCAN+rVV10", "program": "our DFT code", "energy_above_hull_meV_per_atom": 56, "magnetic_order": "antiferromagnetic", "kind_of_order_is_decided_in_this_method": false}, "notes_on_the_results": {"notes": ["Within 1.5 eV of the Fermi level the density of states, per eV and atom and averaged over about 0.1 eV, is highest (2.54) at the upper end of that range. Within 1.5 eV of the Fermi level it is lowest (0.10) at the lower end of that range.", "The remaining notes are on the crystal's structure and ground state.", "The magnetic order is undecided, since the lowest states are too close to rank with confidence. DFT often gives a metal weak moments that the real one lacks, so this one's may not be real."]}, "run_times": {"this_property": ["Our DFT code, r²SCAN+rVV10 single point with density of states, with its SCF unconverged (32 atoms, 72 k-points, 280-point k-mesh for the density of states, spin-polarised): 23 min on 16 vCPUs (Intel Xeon).", "Our DFT code, r²SCAN+rVV10 single point with density of states (32 atoms, 72 k-points, 280-point k-mesh for the density of states, spin-polarised): 23 min on 32 vCPUs (Intel Xeon).", "Together these used 18 vCPU-hours."]}}